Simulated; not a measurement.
{"formula": "GdFe(CN)6·4H2O", "space_group": "Cmcm", "property": "phonon spectrum", "method": {"name": "harmonic phonons by finite displacements in r²SCAN+rVV10", "program": "The DFT code for the forces and phonopy 4.13 for the interpolation, with our own scripts for the force constants and sums", "known_error": "In our tests of r²SCAN on magnetic insulators, mostly with a U, the highest optical frequency at Γ, without any longitudinal shift, was typically 1% from the measured one and at worst 35% (17 crystals), and the entropy, which lacks the spins' part, up to 22% too low (4)."}, "notes": ["The force constants are from frozen waves at 6 distinct wavevectors, on a superlattice that is at least 14 Å across.", "The LO–TO splitting is from Born charges and ε∞ found by perturbation theory with PBEsol+U, on the crystal as relaxed in PBEsol+U, with a U of 3.5 eV on Fe, so the longitudinal modes and the highest frequency are less sure than the rest.", "The optical frequencies at Γ are without the shift of the longitudinal modes.", "The sums over the modes are given whether or not the crystal survives to each temperature, and leave out anharmonicity, thermal expansion and the spins' part.", "The forces are those of its calculated ferrimagnetic order at 0 K.", "An instability between the calculated wavevectors could be missed, as could a weak one to a uniform strain.", "The Debye temperature is that of a Debye spectrum with the same mean frequency, and can lie far from the usual one, which rests on the sound waves.", "The dispersion's lines are in the reciprocal axes of the conventional cell, and run from Γ up to the wave that doubles the primitive cell. A point with * is interpolated, which is least sure for the lowest branches, and can make a real mode imaginary. At ζ = 0 the longitudinal modes have their shift for that direction. Only the lowest and the highest modes are listed, and … stands for the rest.", "Wavevectors q are in the reciprocal axes of the conventional cell. After ≡ comes the shortest equivalent one.", "The remaining notes are on the crystal's structure and ground state.", "Without a U, the gap in r²SCAN+rVV10 of a compound with moments on an open d shell can be several times too narrow.", "r²SCAN+rVV10 can choose the wrong magnetic order, or give one to a crystal that really has none."], "caution": "Some of these results are doubtful; see the notes after them.", "values": {"has_imaginary_modes": null, "highest_frequency_cm-1": 3757, "optical_frequencies_at_gamma_cm-1": [41, 42, 48, 59, 68, 71, 76, 83, 91, 97, 100, 109, 111, 114, 115, 121, 122, 125, 126, 128, 131, 132, 135, 136, 142, 142, 146, 151, 155, 162, 162, 164, 172, 186, 187, 188, 191, 193, 197, 198, 199, 203, 217, 223, 225, 229, 236, 239, 241, 244, 247, 285, 297, 312, 312, 330, 340, 341, 344, 345, 348, 349, 350, 381, 381, 386, 388, 392, 399, 401, 403, 408, 408, 415, 417, 447, 452, 457, 457, 459, 461, 462, 463, 463, 464, 464, 466, 472, 472, 477, 479, 480, 485, 497, 498, 512, 521, 523, 525, 539, 556, 575, 577, 595, 595, 641, 644, 676, 679, 706, 707, 754, 754, 777, 779, 784, 784, 1613, 1613, 1615, 1618, 1652, 1652, 1707, 1707, 2164, 2166, 2171, 2173, 2187, 2187, 2189, 2194, 2194, 2195, 2215, 2215, 3422, 3422, 3447, 3447, 3457, 3462, 3491, 3510, 3595, 3600, 3605, 3608, 3749, 3749, 3750, 3750], "highest_longitudinal_frequency_at_gamma_cm-1": 3757, "frequencies_at_zone_boundary_cm-1": {"q = (0, 0, 1/2)": [26, 26, 33, 33, 61, 61, 62, 62, 68, 68, 79, 79, 86, 86, 110, 110, 113, 113, 121, 121, 130, 130, 130, 130, 134, 134, 139, 139, 153, 153, 154, 154, 161, 161, 172, 172, 180, 180, 190, 190, 197, 197, 198, 198, 216, 216, 217, 217, 234, 234, 245, 245, 246, 246, 293, 293, 312, 312, 335, 335, 342, 342, 346, 346, 350, 350, 381, 381, 387, 387, 396, 396, 405, 405, 408, 408, 416, 416, 451, 451, 458, 458, 460, 460, 462, 462, 463, 463, 469, 469, 470, 470, 479, 479, 481, 481, 498, 498, 516, 516, 524, 524, 549, 549, 576, 576, 595, 595, 643, 643, 679, 679, 707, 707, 753, 753, 781, 781, 784, 784, 1613, 1613, 1617, 1617, 1652, 1652, 1707, 1707, 2166, 2166, 2172, 2172, 2187, 2187, 2194, 2194, 2194, 2194, 2215, 2215, 3422, 3422, 3447, 3447, 3459, 3459, 3514, 3514, 3597, 3597, 3607, 3607, 3749, 3749, 3750, 3750], "q = (1, 0, 0) ≡ (0, 1, 0)": [32, 39, 51, 56, 57, 58, 65, 70, 73, 76, 85, 94, 96, 107, 110, 111, 115, 116, 116, 125, 128, 128, 130, 133, 135, 136, 136, 139, 139, 152, 154, 155, 155, 160, 165, 166, 177, 180, 181, 182, 184, 189, 197, 197, 212, 217, 221, 227, 229, 232, 236, 236, 245, 251, 282, 298, 318, 320, 333, 344, 345, 345, 348, 350, 351, 351, 381, 382, 388, 390, 390, 400, 403, 406, 410, 414, 415, 421, 450, 451, 457, 458, 459, 459, 460, 461, 464, 464, 465, 466, 468, 473, 474, 480, 481, 481, 498, 502, 509, 519, 524, 527, 534, 558, 575, 585, 596, 598, 638, 645, 676, 684, 699, 702, 762, 773, 778, 781, 783, 784, 1611, 1612, 1619, 1622, 1652, 1652, 1707, 1707, 2165, 2168, 2174, 2185, 2187, 2187, 2189, 2192, 2193, 2194, 2215, 2215, 3423, 3423, 3447, 3447, 3457, 3459, 3491, 3495, 3596, 3604, 3605, 3611, 3751, 3751, 3752, 3752], "q = (1, 0, 1/2) ≡ (0, 1, 1/2)": [38, 38, 54, 54, 56, 56, 72, 72, 74, 74, 93, 93, 100, 100, 109, 109, 112, 112, 123, 123, 124, 124, 131, 131, 134, 134, 136, 136, 149, 149, 155, 155, 159, 159, 160, 160, 174, 174, 187, 187, 195, 195, 203, 203, 203, 203, 225, 225, 228, 228, 241, 241, 242, 242, 292, 292, 319, 319, 339, 339, 346, 346, 348, 348, 350, 350, 382, 382, 389, 389, 395, 395, 406, 406, 409, 409, 418, 418, 452, 452, 457, 457, 459, 459, 461, 461, 463, 463, 465, 465, 470, 470, 478, 478, 481, 481, 500, 500, 514, 514, 521, 521, 550, 550, 579, 579, 597, 597, 642, 642, 680, 680, 700, 700, 769, 769, 777, 777, 784, 784, 1611, 1611, 1621, 1621, 1652, 1652, 1707, 1707, 2167, 2167, 2179, 2179, 2187, 2187, 2192, 2192, 2194, 2194, 2215, 2215, 3423, 3423, 3447, 3447, 3458, 3458, 3493, 3493, 3598, 3598, 3610, 3610, 3751, 3751, 3752, 3752], "q = (1/2, 1/2, 0)": [41, 51, 52, 56, 58, 68, 76, 77, 85, 86, 87, 94, 95, 96, 100, 110, 114, 116, 119, 122, 124, 125, 129, 129, 136, 138, 142, 143, 149, 150, 153, 153, 155, 156, 163, 168, 175, 178, 180, 182, 187, 192, 194, 198, 201, 203, 207, 215, 229, 229, 230, 245, 252, 254, 285, 291, 328, 330, 334, 340, 341, 346, 348, 354, 354, 359, 380, 381, 389, 389, 396, 398, 400, 404, 408, 411, 413, 423, 448, 449, 452, 456, 459, 460, 462, 462, 463, 465, 467, 467, 473, 473, 477, 480, 482, 485, 497, 498, 517, 519, 519, 521, 549, 572, 577, 579, 594, 597, 649, 664, 671, 673, 705, 715, 759, 764, 778, 778, 784, 784, 1610, 1611, 1617, 1619, 1656, 1656, 1705, 1706, 2165, 2167, 2169, 2173, 2188, 2188, 2188, 2192, 2195, 2200, 2214, 2214, 3433, 3434, 3447, 3447, 3452, 3455, 3493, 3496, 3597, 3598, 3605, 3607, 3750, 3750, 3750, 3750], "q = (1/2, 1/2, 1/2)": [49, 49, 57, 57, 65, 65, 79, 79, 85, 85, 87, 87, 94, 94, 104, 104, 116, 116, 119, 119, 126, 126, 132, 132, 134, 134, 141, 141, 146, 146, 152, 152, 162, 162, 166, 166, 178, 178, 180, 180, 188, 188, 193, 193, 208, 208, 213, 213, 223, 223, 236, 236, 255, 255, 288, 288, 329, 329, 337, 337, 344, 344, 351, 351, 355, 355, 381, 381, 389, 389, 400, 400, 402, 402, 405, 405, 420, 420, 449, 449, 454, 454, 460, 460, 462, 462, 464, 464, 468, 468, 470, 470, 480, 480, 482, 482, 498, 498, 518, 518, 521, 521, 558, 558, 578, 578, 596, 596, 658, 658, 671, 671, 711, 711, 761, 761, 781, 781, 782, 782, 1611, 1611, 1618, 1618, 1656, 1656, 1705, 1705, 2165, 2165, 2171, 2171, 2188, 2188, 2190, 2190, 2198, 2198, 2214, 2214, 3433, 3433, 3447, 3447, 3453, 3453, 3495, 3495, 3597, 3597, 3607, 3607, 3750, 3750, 3750, 3750]}, "dispersion_cm-1": {"(ζ, 0, 0)": {"ζ = 0": [0, 0, 0, 42, 42, 48, 59, 68, 71, 77, 83, 91, 97, 100, 109, 111, 114, "…", 3600, 3605, 3608, 3749, 3749, 3750, 3750], "ζ = 1/2*": [48, 54, 56, 56, 59, 68, 75, 75, 79, 81, 89, 94, 96, 96, 100, 111, "…", 3598, 3606, 3606, 3750, 3750, 3750, 3750], "ζ = 1": [32, 39, 51, 56, 57, 58, 65, 70, 73, 76, 85, 94, 96, 107, 110, "…", 3611, 3751, 3751, 3752, 3752]}, "(0, ζ, 0)": {"ζ = 0": [0, 0, 0, 42, 42, 48, 59, 68, 71, 76, 83, 91, 97, 100, 109, 111, 114, "…", 3607, 3608, 3749, 3749, 3750, 3757], "ζ = 1/2*": [27, 30, 44, 52, 54, 60, 62, 68, 69, 70, 79, 85, 96, 103, 105, "…", 3605, 3611, 3750, 3750, 3751, 3755], "ζ = 1": [32, 39, 51, 56, 57, 58, 65, 70, 73, 76, 85, 94, 96, 107, 110, "…", 3611, 3751, 3751, 3752, 3752]}, "(0, 0, ζ)": {"ζ = 0": [0, 0, 0, 42, 42, 49, 59, 68, 71, 76, 83, 91, 97, 100, 109, 111, 114, "…", 3605, 3609, 3749, 3749, 3750, 3750], "ζ = 1/4*": [12, 18, 29, 37, 47, 49, 62, 67, 72, 78, 79, 82, 90, 96, 110, "…", 3606, 3608, 3749, 3749, 3750, 3750], "ζ = 1/2": [26, 26, 33, 33, 61, 61, 62, 62, 68, 68, 79, 79, 86, 86, 110, 110, 113, 113, 121, 121, 130, 130, 130, 130, 134, 134, 139, 139, 153, 153, "…", 3514, 3514, 3597, 3597, 3607, 3607, 3749, 3749, 3750, 3750]}}, "density_of_states": {"bin_width_cm-1": 200, "percent_of_modes": [28, 18, 23, 8, 0, 0, 0, 0, 5, 0, 6, 1, 0, 0, 0, 0, 0, 6, 4]}, "mean_frequency_cm-1": 876, "mean_frequency_by_element_cm-1": {"Gd": 131, "Fe": 339, "C": 713, "O": 372, "N": 544, "H": 1660}, "debye_temperature_of_the_mean_frequency_K": 1681, "widest_gap_cm-1": 1207, "branch_groups": [{"branches": 54, "range_cm-1": [0, 255], "kinetic_energy_percent": {"N": 37, "O": 30, "C": 13, "Gd": 11}}, {"branches": 2, "range_cm-1": [282, 298], "kinetic_energy_percent": {"O": 76, "H": 11}}, {"branches": 10, "range_cm-1": [312, 363], "kinetic_energy_percent": {"C": 38, "H": 33, "N": 23}}, {"branches": 12, "range_cm-1": [380, 424], "kinetic_energy_percent": {"H": 33, "O": 29, "C": 26, "N": 10}}, {"branches": 18, "range_cm-1": [447, 485], "kinetic_energy_percent": {"C": 63, "N": 33}}, {"branches": 2, "range_cm-1": [497, 502], "kinetic_energy_percent": {"C": 82, "N": 16}}, {"branches": 4, "range_cm-1": [509, 527], "kinetic_energy_percent": {"H": 46, "Fe": 21, "C": 19, "N": 11}}, {"branches": 4, "range_cm-1": [534, 585], "kinetic_energy_percent": {"H": 44, "Fe": 22, "C": 22}}, {"branches": 2, "range_cm-1": [594, 598], "kinetic_energy_percent": {"C": 44, "Fe": 43, "N": 11}}, {"branches": 4, "range_cm-1": [638, 684], "kinetic_energy_percent": {"H": 95}}, {"branches": 2, "range_cm-1": [699, 724], "kinetic_energy_percent": {"H": 95}}, {"branches": 6, "range_cm-1": [753, 785], "kinetic_energy_percent": {"H": 95}}, {"branches": 4, "range_cm-1": [1610, 1622], "kinetic_energy_percent": {"H": 93}}, {"branches": 2, "range_cm-1": [1652, 1657], "kinetic_energy_percent": {"H": 93}}, {"branches": 2, "range_cm-1": [1705, 1707], "kinetic_energy_percent": {"H": 93}}, {"branches": 10, "range_cm-1": [2164, 2200], "kinetic_energy_percent": {"C": 55, "N": 45}}, {"branches": 2, "range_cm-1": [2214, 2215], "kinetic_energy_percent": {"C": 56, "N": 44}}, {"branches": 6, "range_cm-1": [3422, 3464], "kinetic_energy_percent": {"H": 95}}, {"branches": 2, "range_cm-1": [3491, 3524], "kinetic_energy_percent": {"H": 93}}, {"branches": 4, "range_cm-1": [3595, 3611], "kinetic_energy_percent": {"H": 95}}, {"branches": 4, "range_cm-1": [3749, 3757], "kinetic_energy_percent": {"H": 94}}], "zero_point_energy_meV_per_atom": 162.9, "vibrational_free_energy_meV_per_atom": {"50 K": 163, "100 K": 161, "200 K": 152, "298 K": 138, "600 K": 65, "1000 K": -77}, "vibrational_entropy_J_per_K_mol_atoms": {"50 K": 1.6, "100 K": 5.0, "200 K": 11.5, "298 K": 16.9, "600 K": 28.8, "1000 K": 38.9}, "isochoric_heat_capacity_J_per_K_mol_atoms": {"50 K": 3.0, "100 K": 6.8, "200 K": 12.2, "298 K": 15.0, "600 K": 18.6, "1000 K": 20.8}, "isochoric_specific_heat_at_298_K_J_per_g_K": 0.887, "mean_on_site_force_constant_N_per_m": {"Gd": 237, "Fe": 529, "C": 721, "O": 576, "N": 649, "H": 273}, "rms_displacement_along_one_axis_at_298_K_Å": null, "rms_displacement_along_one_axis_at_0_K_Å": null, "rms_displacement_by_axis_at_298_K_Å": null}, "structure": {"cell": {"a": 7.389, "b": 12.643, "c": 13.378}, "sites": [["Gd", "4c", 0, 0.3209, 0.25], ["Fe", "4a", 0, 0, 0], ["C", "8f", 0, 0.1386, 0.0538], ["C", "16h", 0.1853, 0.0456, 0.5887], ["O", "8f", 0, 0.3471, 0.6028], ["O", "8g", 0.245, 0.7081, 0.25], ["N", "8f", 0, 0.2232, 0.088], ["N", "16h", 0.1995, 0.4253, 0.1409], ["H", "8f", 0, 0.3159, 0.5362], ["H", "8f", 0, 0.423, 0.5938], ["H", "16h", 0.1719, 0.3091, 0.6912]], "relaxed_in": "r²SCAN+rVV10", "starting_structure": "a measured one from the Crystallography Open Database"}, "ground_state": {"method": "r²SCAN+rVV10", "program": "dft", "energy_above_hull_meV_per_atom": 260, "magnetic_order": "ferrimagnetic", "kind_of_order_is_decided_in_this_method": false}, "notes_on_the_results": {"notes": ["The zone's boundary is listed only where a wave doubles the cell. The softest mode there has 32% of its kinetic energy on N, 26% on Gd, 17% on O and 16% on C, and moves the atoms mostly along a. H moves furthest.", "A mode at Γ or on the zone's boundary is too soft, beside the calculation's noise, to be sure of its frequency or that it's real, so the displacements are unsettled and may be far off, and the sums at 50 to 200 K are less sure than the rest.", "The remaining notes are on the crystal's structure and ground state.", "The magnetic order is undecided, since the lowest states are too close to rank with confidence.", "The gap depends on the order: in r²SCAN+rVV10 and on the same k-points, another state, with opposed spins and no net moment, has a gap that is 0.11 eV wider."]}, "run_times": {"this_property": ["r²SCAN+rVV10 single point, 201 runs (spin-polarised): from 62 s (52 atoms, 128 k-points) to 9.8 min (104 atoms, 64 k-points) on 16 vCPUs, summing to 18 h.", "PBEsol+U single point, 2 runs (52 atoms, 18 k-points, spin-polarised): 40 to 41 s each on 4 vCPUs (AMD EPYC).", "PBEsol+U search for the lowest filling of the orbitals (52 atoms, 4 k-points, spin-polarised, light settings): 2.4 min on 4 vCPUs (AMD EPYC).", "PBEsol+U relaxation, 2 runs (52 atoms, spin-polarised): 30 s (75 k-points, 2 steps) and 38 s (18 k-points, 8 steps) on 16 vCPUs (AMD EPYC).", "PBEsol+U single point with band energies, 2 runs (52 atoms, 75 k-points, spin-polarised): 22 s (bands at 8 k-points) and 44 s (bands at 43 k-points) on 16 vCPUs (AMD EPYC).", "PBEsol+U DFPT permittivity and Born charges with their ground state (52 atoms, 32 k-points, further k-points of its own for the field's response, spin-polarised): 5.4 min on 16 vCPUs (AMD EPYC).", "phonopy, phonon spectrum and thermal properties from given force constants (52 atoms): 12 s on 4 vCPUs (AMD EPYC).", "phonopy, phonon density of states from given force constants (52 atoms): 4 s on 4 vCPUs (AMD EPYC).", "phonopy, phonon dispersion from given force constants (52 atoms): 3 s on 4 vCPUs (AMD EPYC).", "Together these used 286 vCPU-hours."]}}